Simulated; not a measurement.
{"formula": "Tb7RhI12", "space_group": "R-3", "property": "electric field gradients and quadrupole couplings", "method": {"name": "r²SCAN+rVV10", "program": "our DFT code", "known_error": "In our tests on 74 crystals, 83 quadrupole couplings of various elements lay typically 10% from the measured ones, and within 25% four times in five, though small ones can be far off."}, "notes": ["The gradients are for atoms at rest. Vzz is the tensor's principal value of largest size. A coupling is the size of eQVzz/h, for the isotope's tabulated quadrupole moment Q (Stone, IAEA, INDC(NDS)-0833, 2021). A site's number counts its element's sites in the structure's order.", "Spin–orbit coupling is left out, which can move the gradients at and beside I. In our tests it moved some heavy elements' by next to nothing, and Bi's in Bi₂Se₃ by over half.", "Any hyperfine field from the 4f moments of Tb is left out.", "The remaining notes are on the crystal's structure and ground state.", "Tb is calculated as trivalent, with its 4f electrons held in the core, so their moment and levels are left out. Its PAW file is pslibrary's, regenerated with an added f projector that was set by agreement with VASP.", "The ground state's values with spin–orbit coupling are our DFT code's without it, plus the changes that VASP finds in r²SCAN, since our DFT code can't add it with our PAW files that hold 4f electrons in the core."], "caution": "Some of these results are doubtful; see the notes after them.", "values": {"sites": {"Tb1": {"Vzz_1e21_V_per_m2": null}, "Tb2": {"Vzz_1e21_V_per_m2": null}, "Rh": {"Vzz_1e21_V_per_m2": -2.06, "asymmetry": 0.0}, "I1": {"Vzz_1e21_V_per_m2": 15.3, "asymmetry": 0.98, "isotope": "127I", "quadrupole_coupling_size_MHz": 254, "highest_NQR_line_MHz": 67.4}, "I2": {"Vzz_1e21_V_per_m2": 5.71, "asymmetry": 0.85, "Vzz_axis": "towards a neighbouring Tb", "isotope": "127I", "quadrupole_coupling_size_MHz": 95.0, "highest_NQR_line_MHz": 25.8}}}, "structure": {"cell": {"a": 15.436, "c": 10.733}, "sites": [["Tb", "3a", 0, 0, 0], ["Tb", "18f", 0.0442, 0.16, 0.3591], ["Rh", "3b", 0, 0, 0.5], ["I", "18f", 0.016, 0.5876, 0.16], ["I", "18f", 0.0507, 0.1817, 0.8401]], "relaxed_in": "r²SCAN+rVV10", "starting_structure": "a calculated one from the Materials Project"}, "ground_state": {"method": "r²SCAN+rVV10", "program": "our DFT code", "energy_above_hull_meV_per_atom": 0, "magnetic_order_without_4f_moments": "none"}, "notes_on_the_results": {"notes": ["In 10²¹ V/m², Vzz comes out as +1.83 (asymmetry 0.00) at Tb1 and −12.5 (asymmetry 0.33) at Tb2. That isn't given as a value, since the 4f electrons are frozen as a round shell, which leaves out their own gradient.", "By Löwdin's projections, I1's p orbital along the axis of Vzz holds 1.71 electrons, and the two across it 1.83 each on average; I2's p orbital along the axis of Vzz holds 1.73 electrons, and the two across it 1.76 each on average. These counts move charge from anions to cations, so they compare only between sites with like neighbours, and to about 0.03 electron. In our tests an imbalance of under 0.2 electron followed the gradient poorly.", "Where the asymmetry is near 1, Vzz's sign and axis say little.", "The remaining notes are on the crystal's structure and ground state.", "The ground state's band edges weren't searched for again with spin–orbit coupling, so its gap with that may be too wide.", "In r²SCAN+rVV10, a gap as narrow as this crystal's is often half the real one, or less."]}, "run_times": {"this_property": ["Our DFT code, r²SCAN+rVV10 single point with electric field gradients (20 atoms, 4×4×4 k-mesh): 22 s on 16 vCPUs (AMD EPYC).", "Our DFT code, r²SCAN+rVV10 single point (20 atoms, 4×4×4 k-mesh): 30 s on 16 vCPUs (AMD EPYC).", "Together these used 14 vCPU-minutes."]}}